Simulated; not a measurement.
{"formula": "Y2Ru3Si", "space_group": "R-3m", "property": "orbital make-up of the electronic states", "method": {"name": "r²SCAN, with Löwdin's projections of the states", "program": "our DFT code", "known_error": "In our tests on 61 crystals, our DFT code and VASP agreed within 0.05 eV on a centre and 1 point on a share nine times in ten, but another choice of orbitals often changes a share by 10 to 60% of itself, and typically moves a centre by 0.1 eV, or by 0.3 for an early metal's d and 0.7 for a metal's p."}, "notes": ["Our DFT code projects the states on free atoms' orbitals, made orthogonal by Löwdin's method, and our own script averages over energy, so counts and shares are approximate.", "A shell's centre is the mean energy of the middle 80% of its filled states, over all its element's atoms, and its marks are the means around their 10% and 90% points. Its count includes its share of the bonds, so a formally empty shell has one too.", "Energies are from the Fermi level, and states are counted down to −12 eV, or −17 for Y 4d and Si 3p. A shell may have gaps between its marks, so its centre is a mean and needn't be a level. Weight in a distant band can pull a mark far out, and the centre too.", "Densities of states are of both spins, and are converged to about 5%, except beside narrow peaks and in dips. Those at the Fermi level are averaged over about 0.1 eV, so beside a steep edge they take in its tail.", "The rest of the states lies in shells that aren't named, such as most elements' outer s, or in no orbital, as between the atoms. Most metals' empty p shells aren't projected on, so their neighbours' counts and shares take in part of that weight.", "The d shell of Y is wide enough to take in part of the neighbours' states, so its weight in the filled states and at the Fermi level can be too high.", "The remaining notes are on the crystal's structure and ground state.", "r²SCAN can give a metal moments that are too large, or that the real one lacks, and can choose the wrong order."], "caution": "The crystal's structure or ground state is in some doubt; see the notes after the results.", "structure": {"cell": {"a": 5.481, "c": 11.969}, "sites": [["Y", "6c", 0, 0, 0.3721], ["Ru", "9d", 0.5, 0, 0.5], ["Si", "3a", 0, 0, 0]], "relaxed_in": "r²SCAN", "starting_structure": "a calculated one from the Alexandria database"}, "values": {"filled_shells": {"Y 4d": {"electrons_per_atom": 2.1, "centre_eV": -2.42, "lower_mark_eV": -5.0, "upper_mark_eV": -0.6}, "Ru 4d": {"electrons_per_atom": 7.4, "centre_eV": -2.35, "lower_mark_eV": -4.3, "upper_mark_eV": -0.6}, "Si 3p": {"electrons_per_atom": 2.8, "centre_eV": -3.77, "lower_mark_eV": -5.3, "upper_mark_eV": -1.5}}, "states_at_the_fermi_level_per_eV_per_atom": 0.81, "mean_states_per_eV_per_atom_in_ranges_from_the_fermi_level": {"−1.5 to 0 eV": 0.94, "−0.3 to 0 eV": 0.74, "0 to 0.3 eV": 0.9, "0 to 1.5 eV": 0.65}, "shares_at_the_fermi_level_percent": {"Ru 4d": 71, "Y 4d": 14, "Si 3p": 5, "the rest": 9}, "states_at_the_fermi_level_per_eV_per_atom_of_its_element": {"Y 4d": 0.35, "Ru 4d": 1.15, "Si 3p": 0.24}}, "ground_state": {"method": "r²SCAN", "program": "our DFT code", "energy_above_hull_meV_per_atom": 58, "magnetic_order": "antiferromagnetic", "kind_of_order_is_decided_in_this_method": false}, "notes_on_the_results": {"notes": ["Within 1.5 eV of the Fermi level the density of states, per eV and atom and averaged over about 0.1 eV, is highest (1.14) at −1.30 eV. Within 1.5 eV of the Fermi level it is lowest (0.42) at the upper end of that range.", "The remaining notes are on the crystal's structure and ground state.", "The magnetic order is undecided, since the lowest states are too close to rank with confidence.", "The ground state leaves out spin–orbit coupling, which is strong on Ru, and can change or remove the moments, and with them the order and any gap."]}, "run_times": {"this_property": ["Our DFT code, r²SCAN single point with density of states (12 atoms, 8×8×8 k-mesh, 14×14×14 k-mesh for the density of states, spin-polarised): 77 s on 16 vCPUs (AMD EPYC)."]}}